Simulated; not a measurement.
{"material": "amorphous Hf₅₅Sc₂₅Al₂₀ oxynitride with 50% N", "nominal_atomic_percent": {"Al": 8.26, "Hf": 22.73, "N": 29.34, "O": 29.34, "Sc": 10.33}, "how_its_cells_were_made": "The learned potential PET-MAD-S 1.6 cooled 6 melts of about 100 atoms (starting temperature 4000 to 4500 K) at 95 to 270 K/ps, with its pressure corrected to DFT's, to 45% of their starting temperature, and then to 300 K in a few ps. VASP, in r²SCAN+rVV10 without spin, then relaxed each glass's atoms and volume at 0 K. Springs kept the hot anions from pairing. So fast a quench leaves more disorder than a real glass has, and the composition may really crystallise or unmix.", "cell": "Number 5 of 6. One cell's values scatter about the glass's.", "atoms_in_the_cell": {"Al": 8, "Hf": 24, "N": 31, "O": 30, "Sc": 11}, "structure": {"method": "A learned potential's quench, last relaxed in r²SCAN+rVV10 by our DFT code.", "cubic_cell_side_angstrom": 10.933, "positions_angstrom": {"Al": [[2.86, 10.78, 6.37], [6.18, 7.53, 9.63], [10.36, 3.7, 9.61], [2.44, 3.71, 10.31], [0.42, 9.36, 4.91], [10.18, 6.51, 6.83], [3.18, 1.62, 8.71], [0.82, 1.41, 4.54]], "Hf": [[4.67, 9.35, 1.36], [9.64, 3.67, 3.34], [0.43, 0.78, 9.22], [7.2, 6.66, 1.79], [1.54, 6.64, 9.72], [2.43, 7.21, 6.38], [6.31, 9.14, 4.71], [1.14, 8.93, 1.17], [5.63, 1.1, 10.56], [5.36, 6.92, 7.08], [9.8, 3.19, 6.49], [5.9, 10.32, 7.73], [10.19, 1.11, 1.36], [8.98, 8.92, 2.93], [2.07, 3.52, 2.88], [6.81, 2.59, 5.65], [3.31, 8.7, 3.94], [0.41, 6.5, 3.99], [7.64, 5.73, 4.69], [8.97, 10.4, 6.17], [7.97, 3.54, 0.72], [8.49, 1.41, 8.82], [2.1, 4.11, 6.21], [9.49, 6.92, 10.33]], "N": [[10.21, 8.59, 6.17], [9.85, 10.61, 8.31], [10.5, 2.46, 8.24], [6.0, 1.96, 3.92], [8.03, 10.3, 4.19], [2.09, 0.03, 8.1], [0.74, 1.77, 2.71], [8.72, 2.25, 2.27], [8.49, 4.99, 2.31], [2.13, 9.27, 5.59], [2.34, 6.88, 4.25], [0.41, 7.19, 0.32], [10.63, 7.1, 8.62], [7.35, 7.59, 3.61], [8.65, 7.88, 1.13], [0.41, 3.11, 5.19], [0.1, 8.54, 3.21], [0.7, 10.72, 0.26], [7.08, 0.08, 9.43], [8.23, 1.49, 6.72], [0.91, 5.87, 6.21], [5.01, 9.96, 3.36], [6.26, 10.62, 1.03], [9.74, 2.22, 10.66], [4.76, 10.82, 6.08], [5.84, 7.81, 0.45], [5.08, 8.59, 8.46], [5.89, 5.86, 8.94], [8.35, 3.72, 4.98], [4.72, 7.74, 5.3], [3.67, 5.66, 6.97]], "O": [[1.99, 3.3, 0.97], [4.17, 2.84, 9.91], [1.94, 1.97, 9.95], [3.61, 2.01, 2.53], [0.48, 4.84, 2.92], [2.63, 9.76, 2.28], [4.25, 7.4, 2.44], [7.27, 9.35, 6.6], [3.83, 10.9, 0.13], [2.44, 1.09, 5.14], [9.04, 4.91, 10.18], [9.36, 4.94, 7.41], [8.93, 10.47, 1.55], [3.17, 4.03, 4.59], [6.33, 2.37, 1.11], [7.9, 7.95, 9.49], [9.6, 6.23, 5.01], [2.85, 8.3, 10.91], [2.99, 3.0, 7.62], [3.24, 5.36, 10.16], [3.71, 4.8, 2.23], [7.14, 6.2, 6.53], [0.95, 4.58, 9.65], [6.13, 4.98, 1.04], [2.15, 8.09, 8.29], [10.71, 0.1, 5.07], [6.06, 3.64, 7.19], [4.57, 0.54, 8.79], [5.91, 4.89, 4.0], [7.33, 2.99, 9.55]], "Sc": [[7.46, 4.75, 8.3], [4.41, 6.11, 0.76], [3.31, 9.54, 9.3], [7.19, 0.73, 2.63], [5.29, 3.43, 2.54], [2.35, 1.15, 1.05], [0.21, 9.01, 7.91], [7.68, 9.53, 0.03], [4.14, 5.87, 3.98], [4.54, 4.32, 8.45], [4.33, 0.85, 4.17]]}}, "density": {"method": "The volume that VASP's r²SCAN+rVV10 gave after the learned potential's quench.", "known_error": "It was 4% from the measured density (root mean square) in 45 oxide glasses and dense films.", "g_per_cm3": 7.51}, "thermal_conductivity": {"method": "Calculated by the harmonic theory of Allen and Feldman, in r²SCAN+rVV10 without spin, by our plane-wave PAW DFT code. That relaxed the cell's atoms again at its volume, to 0.003 eV/Å, and found its force constants by perturbation theory, at 500 eV and Γ. They were interpolated to 4×4×4 wavevectors, with the long-ranged forces of the Born charges. A mode's diffusivity sums its couplings to the others by the heat flux, and we gave that sum's delta function a Gaussian's standard deviation of 1.2 meV, which is four spacings of the lower half of the modes. The modes have Bose–Einstein statistics, and the structure is frozen at every temperature. Anharmonicity, the long free paths of sound waves, any electrons' heat and a film's interfaces are left out.", "known_error": "It usually reads low, and it failed its check on films. For about 55 bulk oxide glasses at room temperature, it gave a median 0.8 of the measured value, and 0.65 to 1.1 for eight in ten. About a quarter of those were measured as diffusivities, which we multiplied by our own heat capacities. For 19 oxide and nitride films the median was 0.8 too, but that range was 0.5 to 1.6, and it predicted the changes between one laboratory's films no better than assuming none. In–Zn and In–Ga–Zn oxides read 0.45 to 0.75, and no oxide of Hf or Zr could be checked. Other temperatures are nearly unchecked, and the cold values can be much lower still, as Si₃N₄'s was at 100 K.", "at_300_k_w_per_m_k": 0.791, "along_x_y_and_z_at_300_k_w_per_m_k": [0.773, 0.788, 0.812], "by_temperature_w_per_m_k": {"100 K": 0.371, "150 K": 0.521, "200 K": 0.639, "250 K": 0.727, "300 K": 0.791, "400 K": 0.872, "500 K": 0.918, "600 K": 0.945}}, "dielectric_response": {"method": "Perturbation theory in r²SCAN+rVV10 by our DFT code, on a shifted 2×2×2 mesh, with the ions' part from the harmonic modes at Γ. One soft mode can dominate that part in a cell.", "known_error": "These weren't themselves checked against measurements. In 356 oxide cells both constants were a median 2% above those of a method in VASP, whose static constant erred by about 25% against measured oxides. That one was 1.6 to 1.8 times too high for five of nine films with much La or Zr, and only 0.4 to 0.6 of the four highest measured constants, those of Nb₂O₅, SrTa₂O₆, LaLuO₃ and a bismuth borate.", "electronic_dielectric_constant": 5.58, "static_dielectric_constant": 22.5, "mean_born_charges_e": {"Al": 2.92, "Hf": 4.61, "N": -3.14, "O": -2.57, "Sc": 3.71}}, "notes_on_the_results": {"remarks": ["1 of the 6 melts showed Bragg peaks at first, and ended amorphous only when cooled again, faster."]}, "run_times": ["r²SCAN+rVV10 relaxation, perturbation theory with a field and Allen–Feldman sums in our DFT code (104 atoms): 827 s on 16 vCPUs (AMD EPYC)."]}